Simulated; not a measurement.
{"step": "MoP(PF3)4* → Mo(PF3)4* + P*", "face": "β-Mo₂N(001)", "about": "Part of a network of reactions for the thermal atomic layer deposition of Mo2N on itself. The slab was cut from the crystal at rev-vdW-DF2's lattice (a = 4.244, c = 7.987 Å), and is 10.3 Å thick, with its lowest 67% of atoms held and Mo and N outermost. In rev-vdW-DF2 it had the lowest surface energy of 12 endings with the film's own formula, of 8 low-index faces that aren't polar, each in its smallest cell. In rev-vdW-DF2's tests of this slab with Cl, CO and an adatom, a finer k-mesh than the energies' moved an energy of adsorption by up to 0.03 eV (1.3%), a wider cell (where the site was the same) by 0.01 eV (0.4%), and more held layers by 0.01 eV (0.6%), where the percentages are of those energies' mean size. In rev-vdW-DF2 3.5% of the bulk crystal's phonon modes are imaginary, down to 125i cm⁻¹, so it may distort, though this slab didn't. By that functional's static energies this ending would take up more N wherever the film is stable, so a lone fragment here binds to a face that would probably be partly covered. Vibrations are taken on a rigid slab, so by the reduced mass the stretch of a bond to one of its N, other than H's, can be a quarter or more too low. The film is taken to be this form of the crystal, though it may grow in another, or be amorphous.", "method": "Plane-wave PAW DFT in our DFT code. rev-vdW-DF2 made the structures and vibrations, from starts that learned potentials proposed, and r²SCAN+rVV10, optB88-vdW and RPBE are single points on those structures. optB88-vdW is close kin to rev-vdW-DF2, so their agreement shows little, and RPBE has no dispersion, so it binds large fragments too weakly. A star marks what is adsorbed. Each fragment is alone in its cell on a clean face, where a film that grows is crowded and rough. Energies are electronic, with no zero-point energy unless they say so. The slab is Mo108N54, with its lowest 108 atoms held, in a cell of 1.62 nm² by 30 Å, with a dipole correction. Its k-mesh is 2×2 shifted for structures and 2×2 shifted for energies, which are extrapolated from a Gaussian smearing of 0.2 eV. Each energy had a search for lower electronic states. rev-vdW-DF2's also tested for a magnet, and the other methods have spin only where it found one. Wavenumbers are with the slab held still, so by the reduced mass the stretch of a bond to one of its atoms is too low, by up to about half where that atom is much the lighter. Reactants and products are each at their lowest found, and apart, from runs that aren't among those timed here. Atoms count as bonded within 1.22 times the sum of their covalent radii plus 0.1 Å, and hollows of different stacking aren't told apart.", "search": "The learned potential PET-MAD began 18 scans and 40 guesses with the bonds half made, and refined the lowest, which it also tried at 24 other places. Another learned potential climbed from 32 copies of the lowest tops. DFT tried 3 of the lowest paths, and a lower one may exist. Moves between sites and conformers are taken to be faster than the step. One calculator jumped between all these structures, which is the likely cause of any warning on its trajectory's energy.", "known_errors": ["Against 15 barriers of small molecules on Ru, Rh, Ir and NiAl, derived from measurements (three are those of functionals that match molecular beams, one of them RPBE), the mean absolute error was 0.41 eV (46% of the mean size) in rev-vdW-DF2, 0.50 (55%) in r²SCAN+rVV10, 0.35 (39%) in optB88-vdW and 0.16 (18%) in RPBE. On average rev-vdW-DF2 put the 7 from the gas 0.56 eV (77%) too low, the 5 splittings on the surface 0.29 eV (31%) too low and the 3 recombinations 0.28 eV (22%) too high. In rev-vdW-DF2, 29 differences between them of over 0.2 eV (0.87 on average) were 58% off, and 86% had the right sign. So rev-vdW-DF2 missed our pass mark (0.2 eV and 25%, with differences under 50% off and 85% right in sign). RPBE met it. Trends between faces are barely tested. No measured case had a halogen, a precursor or a large ligand, or was on Mo or a silicide.", "In all 26 whole reactions that were checked against tabulated enthalpies (of metal halides, carbonyls and RuO₄), all four methods put the way from the gaseous precursor to the film too far uphill, by a mean 1.6 to 1.9 eV a molecule (47% to 57% of the mean size). Their spread doesn't show this error, and how it's shared among the steps is unknown.", "A random 162 steps were searched again on PET-MAD alone, about three times as hard and from another seed. In rev-vdW-DF2 its top was over 0.1 eV lower (about 14% of a typical barrier) in 24, and that much higher in 11. Only 10 of the lower ones were converged saddles that lead to the products, and those were at most 0.5 eV lower.", "As a test of the program alone, VASP made r²SCAN+rVV10 single points on the same structures for 1099 steps of smaller fragments without spin. Its barriers differed from our DFT code's by a mean 0.004 eV (0.6% of their mean size), and by at most 0.03."], "outcome": "On the lowest proposed path DFT couldn't converge this step's saddle, so the barrier is only an estimate, which may be too high or too low. The top is no stationary point: DFT relaxed it with its reacting coordinates held where PET-MAD's path was highest, and with springs on any other bond within the adsorbate that was about to part. Its distances from the slab were held too, as a first relaxation slid away from that point or was otherwise unsound. ", "reaction_energy_eV": {"rev-vdW-DF2": -1.05, "r²SCAN+rVV10": -1.12, "optB88-vdW": -1.05, "RPBE": -1.11, "range": "0.07 eV, 6% of their mean size (0.07 eV without RPBE)", "signs": "agree"}, "in_rev-vdW-DF2": {"apart": {"MoP(PF3)4*": "Mo to 3 Mo and 1 N; F to 1 Mo (×2); P to 4 Mo", "Mo(PF3)4*": "Mo to 4 Mo; P to 1 Mo (×4)", "P*": "P to 4 Mo"}, "at_the_top": {"bonds_to_the_slab_Å": {"Mo1–N(s)": [2.16], "Mo1–Mo(s)": [3.03, 3.11, 3.11, 3.18], "F9–Mo(s)": [2.31], "P18–Mo(s)": [2.46, 2.48, 2.52, 2.55]}, "own_bonds_Å": {"Mo1–P3": 2.38, "F2–P3": 1.62, "P3–F4": 1.59, "P3–F5": 1.6, "Mo1–P7": 2.38, "F6–P7": 1.61, "P7–F8": 1.6, "P7–F9": 1.69, "Mo1–P11": 2.29, "F10–P11": 1.62, "P11–F12": 1.6, "P11–F13": 1.58, "Mo1–P15": 2.37, "F14–P15": 1.58, "P15–F16": 1.58, "P15–F17": 1.57}, "bader_charge_e": -1.33, "bader_charges_e": {"Mo1": 0.7, "F2": -0.82, "P3": 2.05, "F4": -0.79, "F5": -0.81, "F6": -0.81, "P7": 1.9, "F8": -0.78, "F9": -0.8, "F10": -0.82, "P11": 2.1, "F12": -0.81, "F13": -0.79, "F14": -0.79, "P15": 2.26, "F16": -0.79, "F17": -0.79, "P18": -0.73}, "work_function_eV": {"clean": 4.16, "with_it": 4.8}, "d_band_centre_of_the_bonded_atoms_when_clean_eV": -0.32, "largest_move_of_a_slab_atom_Å": 0.2, "wavenumbers_cm-1": "13 23 32 41 48 59 62 64 70 74 84 100 105 114 126 164 177 185 186 193 194 202 203 207 208 254 271 273 287 311 323 330 345 360 367 372 378 388 476 481 488 500 533 688 693 711 755 757 761 775 802 820 829 859"}}, "notes": ["Whatever has over nine atoms other than H is in a wider cell than the rest. Each energy is taken against its own cell's clean slab."], "doubts": ["Some of these results are doubtful; see the notes after them."], "notes_on_the_results": {"doubts": ["MoP(PF3)4* has a pose 0.79 eV lower in rev-vdW-DF2 that counts as broken, though its Mo–P distance is only 3.36 Å, so its energy depends on where a bond is taken to end."]}, "run_times": ["a search for a fragment's poses with the learned potential PET-MAD (180 atoms): 2,265 s on 16 vCPUs (AMD EPYC).", "a search for a step's saddles with the learned potential PET-MAD (180 atoms): 3,650 s on 16 vCPUs (Intel Xeon).", "rev-vdW-DF2 search for a saddle and its ends in our DFT code, with the learned potential PET-MAD choosing the steps, 3 runs (180 atoms): 2,289 to 14,744 s each on 16 vCPUs (AMD EPYC, Intel Xeon).", "rev-vdW-DF2 relaxation of a slab in our DFT code (162 atoms): 446 s on 16 vCPUs (Intel Xeon).", "rev-vdW-DF2 single point on a slab in our DFT code, with a search for lower electronic states, 3 runs (162 to 180 atoms): 199 to 790 s each on 16 vCPUs (AMD EPYC, Intel Xeon).", "r²SCAN+rVV10 single point on a slab in our DFT code, with a search for lower electronic states, 2 runs (162 to 180 atoms): 519 to 998 s each on 16 vCPUs (Intel Xeon).", "optB88-vdW single point on a slab in our DFT code, with a search for lower electronic states, 2 runs (162 to 180 atoms): 121 to 355 s each on 16 vCPUs (AMD EPYC, Intel Xeon).", "RPBE single point on a slab in our DFT code, with a search for lower electronic states, 2 runs (162 to 180 atoms): 101 to 258 s each on 16 vCPUs (Intel Xeon).", "searches for saddles and their ends with a learned potential, and not DFT (180 atoms): 29 s on one shared H100.", "rev-vdW-DF2 relaxation of a held top in our DFT code, with the learned potential PET-MAD choosing the steps, 2 runs (180 atoms): 249 to 663 s each on 16 vCPUs (AMD EPYC, Intel Xeon).", "rev-vdW-DF2 force constants of an adsorbate by finite differences in our DFT code, 3 runs (180 atoms): 1,745 to 1,891 s each on 16 vCPUs (AMD EPYC)."]}